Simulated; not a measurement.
{"formula": "YBe2B4O8(BO3)", "space_group": "Pna2_1", "property": "Bader charges", "method": {"name": "r²SCAN, with Bader's analysis of the density", "program": "our DFT code", "known_error": "In our tests on over 100 crystals, our DFT code's and VASP's mean charges of an element differed by 0.01 e in the median, and by about 0.3 e at most, in perchlorates, where our DFT code's match a calculation with all the electrons."}, "notes": ["Sites are numbered by element in the order of the structure's list, and are given only where an element's atoms differ by 0.05 e or more.", "A Bader charge is not an oxidation state: in a salt it's usually smaller, and in an alloy it also counts how the atoms share the space.", "Our own script averages the atoms' charges, and gives any maximum of the density on a bond between two like atoms of a non-metal or metalloid to those atoms.", "The remaining notes are on the crystal's structure and ground state.", "The gap in r²SCAN is typically 20 to 30% too narrow, by our tests."], "values": {"mean_charges_e": {"Y": 2.35, "Be": 1.76, "B": 2.43, "O": -1.64}, "charges_of_unlike_sites_e": {"O1": -1.62, "O2": -1.63, "O3": -1.56, "O4": -1.63, "O5": -1.62, "O6": -1.64, "O7": -1.64, "O8": -1.62, "O9": -1.69, "O10": -1.69, "O11": -1.69}, "mean_basin_volumes_Å3": {"Y": 12.8, "Be": 1.3, "B": 1.5, "O": 14.7}}, "structure": {"cell": {"a": 25.601, "b": 4.331, "c": 6.664}, "sites": [["Y", "4a", 0.0805, 0.1363, -0.0005], ["Be", "4a", 0.2067, 0.3364, 0.1381], ["Be", "4a", 0.2092, 0.8339, 0.9144], ["B", "4a", 0.002, 0.4634, 0.4078], ["B", "4a", 0.0566, 0.9754, 0.4282], ["B", "4a", 0.1292, 0.8552, 0.658], ["B", "4a", 0.1303, 0.6268, 0.3273], ["B", "4a", 0.2483, 0.8219, 0.2789], ["O", "4a", 0.0094, 0.78, 0.4399], ["O", "4a", 0.0429, 0.2785, 0.3472], ["O", "4a", 0.0474, 0.6296, 0.9399], ["O", "4a", 0.0827, 0.0083, 0.6217], ["O", "4a", 0.0924, 0.8441, 0.2797], ["O", "4a", 0.146, 0.4211, 0.1882], ["O", "4a", 0.1502, 0.6493, 0.5213], ["O", "4a", 0.1504, 0.9158, 0.8399], ["O", "4a", 0.2166, 0.9711, 0.1437], ["O", "4a", 0.2204, 0.4721, 0.9125], ["O", "4a", 0.248, 0.5069, 0.28]], "relaxed_in": "r²SCAN", "starting_structure": "a measured one from the Crystallography Open Database"}, "ground_state": {"method": "r²SCAN", "program": "our DFT code", "energy_above_hull_meV_per_atom": 0, "magnetic_order": "none"}, "run_times": {"this_property": ["Our DFT code, r²SCAN single point with Bader charges (76 atoms, 48 k-points): 66 s on 16 vCPUs (Intel Xeon)."]}}